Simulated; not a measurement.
{"formula": "Sn3O4", "space_group": "P2_1/c", "property": "large polarons", "method": {"name": "r²SCAN+rVV10, by Fröhlich's model and Feynman's solution of it, from the band masses, the Born charges and the vibrations at Γ, with the response to a field in r²SCAN", "program": "dft", "known_error": "In our tests on six simple semiconductors and halides, the electrons' coupling lay within 20% of the value that follows from measurements in five (listed by Devreese, arXiv:cond-mat/0004497) and was half of it in CuCl (whose measured phonon we took from memory), and holes, edges of d or f bands and compounds of Pb, Bi or Po weren't tested."}, "notes": ["Spin–orbit coupling is left out. Where an edge is made of the levels of Sn, other than s levels, it can change that carrier's mass severalfold, and the other values change with the mass.", "Masses are in electron masses, at the polar phonons' energy from each band edge, and α is the Fröhlich coupling. The model leaves out short-range forces, which can trap a carrier whatever its α.", "Here k is in the reciprocal vectors of the cell that is given.", "The remaining notes are on the crystal's structure and ground state.", "The gap in r²SCAN+rVV10 is typically 20 to 30% too narrow, by our tests."], "values": {"electron_frohlich_coupling": 1.07, "electron_polaron_binding_meV": 67, "electron_polaron_mass_m_e": 0.71, "hole_frohlich_coupling": null, "hole_polaron_binding_meV": null, "hole_polaron_mass_m_e": null, "mean_longitudinal_polar_phonon_meV": 62}, "structure": {"cell": {"a": 8.142, "b": 4.843, "c": 5.751, "beta": 94.85}, "sites": [["Sn", "2a", 0, 0, 0], ["Sn", "4e", 0.3263, 0.0018, 0.7091], ["O", "4e", 0.0966, 0.1976, 0.7246], ["O", "4e", 0.2313, 0.6803, 0.5027]], "relaxed_in": "r²SCAN+rVV10", "starting_structure": "a calculated one from the Materials Cloud three-dimensional crystals database, as copied in the data set Massive Atomic Diversity"}, "ground_state": {"method": "r²SCAN+rVV10", "program": "dft", "energy_above_hull_meV_per_atom": 25, "magnetic_order": "none"}, "notes_on_the_results": {"notes": ["ε∞ is 5.62 and ε₀ is 11.3, and 1/ε∞ − 1/ε₀, as a mean over directions, is 0.0893. The longitudinal polar modes that screen most lie between 32 and 82 meV.", "Electrons, at a point near k = (0.5, 0.11, 0): the conductivity mass is 0.57, and α uses ⟨√m⟩² = 0.62. Summed over the polar modes, α is 1.07, and with a mean phonon of 62 meV the length √(ħ/2mω) is 10.0 Å. The polaron is bound by 67.2 meV, and its mass is 0.71. With the band's anisotropy, the coupling adds to the polaron's mass, to first order, as α = 1.24 would in a round band. By direction and band, the masses run from about 0.28 to 1.1 or more, so one mass stands for them only roughly.", "Holes, at a point near k = (0.02, 0, −0.34): the conductivity mass is 1.7, and α uses ⟨√m⟩² = 2.0. Summed over the polar modes, α is 1.90, and with a mean phonon of 62 meV the length √(ħ/2mω) is 5.6 Å. That is only a few atomic spacings, so the model's values are rough. The polaron is bound by 121 meV, and its mass is 2.4. By direction and band, the masses run from about 1.5 to 6.4 or more, so one mass stands for them only roughly. Another valley at a point near k = (0, 0.28, 0), 0.10 eV further from the gap, is left out. None of these numbers for the holes counts as a value, since their band is so far from a parabola that the conductivity mass may be far too light.", "Each band within 0.12 eV of an edge is calculated out to 0.4 Å⁻¹ from it, and interpolated smoothly between the calculated directions. The conductivity mass is from the carriers' mean squared speed in those bands, by Boltzmann's weights. Their kT is set to two fifths of the phonons' energy, so that a parabolic band's current would be carried at that energy.", "For the coupling and the range of masses, a band is taken as a parabola in each direction, which understates α and the polaron's mass where it flattens further out. Where it doesn't reach the phonons' energy, the parabola is fitted where it comes nearest to that, and is rough. In the coupling, a split-off band counts by its Boltzmann factor at 300 K, or is left out if it's over 0.04 eV away and flat in some direction. A polaron's mass is the conductivity mass times the factor that Feynman's whole solution gives for the ellipsoid that best fits its band."]}, "run_times": {"this_property": ["r²SCAN+rVV10 finite-difference Γ-point phonons with their ground state (14 atoms, 72 k-points): 6.4 min on 16 vCPUs (Intel Xeon).", "r²SCAN DFPT permittivity and Born charges with their ground state (14 atoms, 72 k-points, 480-point k-mesh for the field's response in a reduced basis): 3.5 min on 16 vCPUs (Intel Xeon).", "r²SCAN+rVV10 single point with band energies, 2 runs (14 atoms, 48 k-points): 11 s (bands at 196 k-points) and 21 s (bands at 197 k-points) on 16 vCPUs.", "r²SCAN+rVV10 single point with band energies, 4 runs (14 atoms, 48 k-points): from 12 s to 18 s (both of those: bands at 9 k-points) on 4 vCPUs, summing to 61 s.", "Together these used 2.9 vCPU-hours."]}}